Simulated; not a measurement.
{"formula": "Ni2ScTaO6", "space_group": "R3", "property": "electric field gradients and quadrupole couplings", "method": {"name": "r²SCAN+U (U = 2.4 eV on Ni)", "program": "our DFT code", "known_error": "In our tests on 74 crystals, none a known magnet or with a U, 83 quadrupole couplings lay typically 10% from the measured ones, but small ones can be far off, and in four salts with nearly degenerate d orbitals Fe's Mössbauer splittings were mostly 1.6 to 3 times too large."}, "notes": ["The gradients are for atoms at rest. Vzz is the tensor's principal value of largest size. A coupling is the size of eQVzz/h, for the isotope's tabulated quadrupole moment Q (Stone, IAEA, INDC(NDS)-0833, 2021). A site's number counts its element's sites in the structure's order.", "Spin–orbit coupling is left out, which can move the gradients at and beside Ta. In our tests it moved some heavy elements' by next to nothing, and Bi's in Bi₂Se₃ by over half.", "The gradients are those of the magnetic state, whose order, uneven filling of the orbitals or slight distortion can give a site a gradient or an asymmetry that the structure's symmetry forbids. Where it makes a site's atoms differ, the largest is given. An NQR line leaves out the hyperfine field of that order, which would split it.", "The remaining notes are on the crystal's structure and ground state.", "In our tests on oxides of divalent Mn or Ni, the gap in r²SCAN with a U was mostly too narrow, by up to 1.8 eV.", "r²SCAN+U can choose the wrong magnetic order, or give one to a crystal that really has none."], "caution": "Some of these results are doubtful; see the notes after them.", "structure": {"cell": {"a": 5.157, "c": 14.142}, "sites": [["Ni", "3a", 0, 0, 0], ["Ni", "3a", 0, 0, 0.4987], ["Sc", "3a", 0, 0, 0.7046], ["Ta", "3a", 0, 0, 0.2012], ["O", "9b", 0.0266, 0.3435, 0.2649], ["O", "9b", 0.0371, 0.6679, 0.769]], "relaxed_in": "r²SCAN+U (U = 2.4 eV on Ni)", "starting_structure": "a calculated one from the Alexandria database"}, "values": {"sites": {"Ni1": {"Vzz_1e21_V_per_m2": -0.21, "asymmetry": 0.0, "isotope": "61Ni", "quadrupole_coupling_size_MHz": 0.821, "highest_NQR_line_MHz": 0.41}, "Ni2": {"Vzz_1e21_V_per_m2": -0.28, "asymmetry": 0.0, "isotope": "61Ni", "quadrupole_coupling_size_MHz": 1.08, "highest_NQR_line_MHz": 0.54}, "Sc": {"Vzz_1e21_V_per_m2": 1.5, "asymmetry": 0.0, "Vzz_axis": "along c", "isotope": "45Sc", "quadrupole_coupling_size_MHz": 8.0, "highest_NQR_line_MHz": 1.71}, "Ta": {"Vzz_1e21_V_per_m2": 7.74, "asymmetry": 0.0, "isotope": "181Ta", "quadrupole_coupling_size_MHz": 593, "highest_NQR_line_MHz": 127}, "O1": {"Vzz_1e21_V_per_m2": 3.43, "asymmetry": 0.39, "isotope": "17O", "quadrupole_coupling_size_MHz": 2.12, "highest_NQR_line_MHz": 0.619}, "O2": {"Vzz_1e21_V_per_m2": 3.49, "asymmetry": 0.73, "isotope": "17O", "quadrupole_coupling_size_MHz": 2.16, "highest_NQR_line_MHz": 0.598}}}, "ground_state": {"method": "r²SCAN+U", "program": "our DFT code", "energy_above_hull_meV_per_atom": 39, "magnetic_order": "ferrimagnetic"}, "notes_on_the_results": {"notes": ["The gradient at Ni1 and Ni2 is less sure than the known error says. In our repeats of gradients over 0.3 × 10²¹ V/m² that passed our other checks, our DFT code's and VASP's sizes differed by over a quarter at 17 of 48 sites of Ni and 12 of 44 of Ir, against 4% of all others.", "The remaining notes are on the crystal's structure and ground state.", "Its opposed Ni moments are equal, as in an antiferromagnet, and it counts as ferrimagnetic only because no symmetry relates their sites."]}, "run_times": {"this_property": ["Our DFT code, r²SCAN+U single point with electric field gradients (10 atoms, 7×7×7 k-mesh, spin-polarised): 65 s on 4 vCPUs (AMD EPYC)."]}}